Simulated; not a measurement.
{"film": "amorphous Ga–Zn oxide (Ga:Zn = 1:1)", "defect": "two H in an oxygen vacancy", "series": "Pairs of H in oxygen vacancies in amorphous Ga–Zn oxide (Ga:Zn = 1:1), from site to site", "method": "Plane-wave PAW DFT in our DFT code, at the one k-point (¼, ¼, ¼) and at the film's own fixed lattice. r²SCAN found the structures, with the middle of a smooth cutoff at 330 eV in the searches and then at 540 eV. HSE06, DD-PBE0 and HISS are single points at those structures, at 510 eV. DD-PBE0 has 1/ε∞ = 0.306 of exact exchange, by the film's calculated ε∞, and HISS is a double range-separated hybrid. An even number of electrons was relaxed without spin, and then tested for a lower magnetic state in r²SCAN, but in the hybrids only at saddles with a narrow gap. \"HSE06, relaxed\" is no single point, but has each structure converged again in HSE06. At each charge DFT relaxed starting structures about the site, and for a full shell that stayed there a learned potential proposed more. The lowest form at the site was taken, which needn't be the lowest in the cell. Where hops were searched, it then settled, step by step, into any lower minimum that it reaches with its electrons kept, either over less than 0.2 eV or, if that minimum is no hop away, by a way no higher than its lowest hop. Values are for the settled form unless they say otherwise. At charge 0 only forms with both H on metals were searched, and others may lie lower. At +2, which was searched less widely, the pair is H₂, or one H on metal with a hydroxyl near it. A formation energy has the Fermi level at the conduction edge, counts O from ½O₂ and H from ½H₂ at rest, and has Kumagai and Oba's correction for a charge's images. A level (q/q′) is the Fermi level at which those charges tie. Levels are counted from the same method's conduction edge in the perfect cell, with its atoms at rest, so a negative one is in the gap and a positive one in the band. That edge is at Γ, from a 2×2×2 mesh. Electrons that spread over more than a quarter of the atoms are the band's, and give no value. Atoms' shares and charges, lengths and harmonic wavenumbers are r²SCAN's. A free energy adds the ideal gas and three modes for each atom that comes or goes, and no other change in the film's vibrations or edges. To see whether the glass itself had relaxed, each full shell's form was undone, with any missing O put back in the best of up to 25 holes. A form one hop away wasn't, and may include such a gain. It's the end of one of the lowest few hops, and others may end lower. In, Ga and Zn count as bonded to O within 2.65, 2.35 and 2.5 Å, and to H within 2.45, 2.2 and 2.25. A bond to O is broken or made if it passes that by 0.15 Å on both sides. Coordinates are in Å from the O, the vacant site, the H or the middle of two H.", "film's_making": "The film is modelled by 8 cubic, periodic and stoichiometric cells of 162 atoms, with no surface and no hydrogen of their own. A learned potential cooled each from a melt, at 10 K/ps from 1,900 to 700 K, at no pressure. r²SCAN relaxed the cells to zero pressure, though a cube keeps a shear stress of about 1 GPa, and aged them: it put a vacancy (neutral, and +2) or a proton at each O, or a hydride beside each metal atom, relaxed, undid that and relaxed again, and kept any form that was over 0.04 eV lower with no O–O or metal–metal bond. A wider search can still find lower ones. A sputtered or ALD film isn't made so, and its structure may differ.", "known_errors": "At 34 sites r²SCAN's search was repeated with twice the effort and another seed. Of their 60 forms, 49 kept their energy within 0.05 eV. Seven came out lower, by up to 0.4 eV (about 30% of r²SCAN's gap), and four higher, by up to 0.75. Forms in five compositions were relaxed again in cells eight times as large, in r²SCAN at the lower cutoff and with no new search. Some bare vacancies then gave their electrons to the band, and fell by 0.4 to 1.5 eV (30% of r²SCAN's gap or more), so the small cell can hold forms that a film wouldn't. They were all three neutral ones whose filled level lay within 0.3 eV of the conduction edge, three of 13 from there to 0.7, and seven of nine at +1 within 0.6, but none of 13 deeper forms. With electrons kept at the defect, 39 levels moved by 0.05 eV (root mean square; 4% of that gap), and 81 formation energies by 0.06, but 20 others, in which more than five atoms move over 0.5 Å, by 0.18 (15%). At the same structures, 16 r²SCAN levels differed in VASP by 0.04 eV, and 40 formation energies by 0.07 (root mean squares; 3 and 5% of the gap). From each method's conduction edge, 29 levels lay on average 0.57 eV higher in r²SCAN than in the RPA with G₀W₀'s edge, and 0.40 higher in HSE06 (19 and 14% of G₀W₀'s gap). DD-PBE0's and HISS's differed from the RPA's by 2 and 5% of it (root mean squares), though their gaps are 17% wider.", "lab_check": "We found no measured thermodynamic level or formation energy of this defect in an amorphous film, so those and their trends with composition are unchecked. HSE06's gap of amorphous InGaZnO₄ is 21% under measured ones, and DD-PBE0's and HISS's are 8 to 9% over.", "cell": {"atoms": "Ga36 Zn36 O90", "side_Å": 12.61, "film's_density_g/cm³": 5.17}, "site": "cell 1, site 138 (Ga2Zn2), an O that was chosen at random, apart from its cell's others", "that_O_in_the_perfect_film": {"its_metals_(and_how_many_O_each_has)": "Ga at 1.92 Å (4 O), Ga at 1.96 Å (4 O), Zn at 2.00 Å (4 O), Zn at 2.21 Å (4 O)", "Bader_charge_e": -1.32, "electron's_potential_energy_over_the_mean_at_O_eV": -0.34}, "cell's_gap_eV": {"r²SCAN": 1.7, "HSE06": 2.92, "DD-PBE0": 4.19, "HISS": 3.87, "HSE06, relaxed": 2.95}, "calculated_static_permittivity_in_the_correction": 10.8, "charges": [{"charge": "+2", "starting_structures": "31, of which 2 went to another place or bonding", "hydrogen_is": "one H on metal and a hydroxyl", "hydrogen": [{"nearest_O_Å": 2.739, "its_metals": "Ga at 1.56 Å (3 O)", "other_H_Å": 3.646, "Bader_charge_e": -0.4}, {"nearest_O_Å": 0.976, "next_O_Å": 2.13, "between_those_O_Å": 3.08, "nearest_O's_metals": "Ga at 1.90 Å (3 O), Ga at 2.02 Å (5 O)", "other_H_Å": 3.646, "Bader_charge_e": 0.6}], "from_the_chosen_site_Å": 2.19, "film's_change": {"furthest_move": "Zn by 1.41 Å", "move_over_0.5_Å": "1 Zn, 2 Ga and 3 O", "bonds_broken": "1 Zn–O", "bonds_made": "2 Ga–O and 2 Zn–O"}, "atoms_within_3.5_Å_xyz": "Ga 0.64 0.29 0.50; O -1.10 0.25 -0.26; H 1.75 -0.24 -0.46; H -1.75 0.24 0.46; O 0.79 -0.77 2.05; O 0.71 2.00 1.15; Ga -2.09 1.38 -1.60; Zn 0.27 3.14 -0.44; O 0.92 -3.00 -0.98; O 1.25 2.37 -1.97; Zn 2.55 -1.52 1.83", "H's_wavenumbers_cm⁻¹": [3558, 1877, 1137, 644, 625, 603], "formation_energy_eV": {"r²SCAN": 3.49, "HSE06": 3.93, "DD-PBE0": 5.05, "HISS": 5.06, "HSE06, relaxed": 3.96}, "of_which_the_images'_correction_in_r²SCAN_eV": 0.46, "to_add_for_a_free_energy_eV": {"note": "Those two gases can't be in equilibrium together. In H₂, water sets a far lower potential for O, which wasn't calculated."}}, {"charge": "+1", "starting_structures": "2, of which 1 gave electrons to the conduction band", "hydrogen_is": "H₂", "hydrogen": [{"nearest_O_Å": 2.639, "its_metals": "Zn at 2.05 Å (3 O)", "other_H_Å": 0.764, "Bader_charge_e": -0.02}, {"nearest_O_Å": 2.372, "its_metals": "Zn at 2.08 Å (3 O)", "other_H_Å": 0.764, "Bader_charge_e": 0.0}], "trapped_electrons": {"of_the_highest_filled_level": "Ga with 3 O has 24% (and gains 0.40 e), Zn with 3 O has 14% (and gains 0.18 e)", "closest_of_those_metals": "Ga–Zn at 2.71 Å, against 2.79 in the perfect film"}, "from_the_chosen_site_Å": 1.67, "film's_change": {"furthest_move": "Zn by 1.34 Å", "move_over_0.5_Å": "1 Zn, 1 Ga and 2 O", "bonds_broken": "1 Zn–O", "bonds_made": "1 Ga–O and 1 Zn–O"}, "trapped_electrons'_Kohn–Sham_level_eV": {"r²SCAN": -0.4, "HSE06": -0.92, "DD-PBE0": -1.98, "HISS": -1.41, "HSE06, relaxed": -1.02}, "formation_energy_eV": {"r²SCAN": 5.14, "HSE06": 5.44, "DD-PBE0": 6.06, "HISS": 6.23, "HSE06, relaxed": 5.45}, "of_which_the_images'_correction_in_r²SCAN_eV": 0.16}, {"charge": "0", "starting_structures": "39", "hydrogen_is": "two H on metals", "hydrogen": [{"nearest_O_Å": 2.529, "its_metals": "Ga at 1.65 Å (3 O), Zn at 1.83 Å (3 O)", "other_H_Å": 2.647, "Bader_charge_e": -0.45}, {"nearest_O_Å": 2.531, "its_metals": "Zn at 1.56 Å (3 O)", "other_H_Å": 2.647, "Bader_charge_e": -0.4}], "from_the_chosen_site_Å": 1.04, "film's_change": {"furthest_move": "Zn by 1.31 Å", "move_over_0.5_Å": "1 Zn, 1 Ga and 2 O", "bonds_broken": "1 Zn–O", "bonds_made": "1 Ga–O and 1 Zn–O"}, "atoms_within_3.5_Å_xyz": "H -0.60 0.69 0.96; H 0.60 -0.69 -0.96; Zn -0.83 -1.04 -1.47; Zn -0.10 -0.31 2.40; O -1.84 -1.93 -0.06; Zn 2.37 1.01 1.07; Ga -2.07 1.22 1.50; O 0.45 -2.13 2.03; O 2.90 0.36 -0.87; O 1.37 2.74 0.47; O 1.55 0.66 2.86; O -1.67 0.19 -2.88; Zn 2.26 -2.24 1.14; Ga 0.46 3.26 -1.02; Zn -0.81 -3.26 0.86", "H's_wavenumbers_cm⁻¹": [1794, 1561, 1061, 662, 563, 381], "formation_energy_eV": {"r²SCAN": 3.98, "HSE06": 3.93, "DD-PBE0": 3.97, "HISS": 4.2, "HSE06, relaxed": 3.92}, "to_add_for_a_free_energy_eV": {"for its H, against 0.05 bar of H₂": {"100 °C": 0.6}, "note": "Those two gases can't be in equilibrium together. In H₂, water sets a far lower potential for O, which wasn't calculated."}}], "level_(+2/0)_from_the_conduction_edge_eV": {"r²SCAN": 0.25, "HSE06": 0.0, "DD-PBE0": -0.54, "HISS": -0.43, "HSE06, relaxed": -0.02}, "stable_charge_at_the_conduction_edge,_before_any_hop": {"r²SCAN": "+2", "HSE06": "0", "DD-PBE0": "0", "HISS": "0", "HSE06, relaxed": "0"}, "those_methods_agree_on_it": false, "formation_energy_of_this_site's_vacancy_with_no_H,_before_any_settling_elsewhere,_by_charge_eV": {"+2": {"r²SCAN": 4.81, "HSE06": 5.21, "DD-PBE0": 6.35, "HISS": 6.36, "HSE06, relaxed": 5.24}, "0": {"r²SCAN": 4.47, "HSE06": 4.34, "DD-PBE0": 4.48, "HISS": 4.82, "HSE06, relaxed": 4.34}}, "energy_of_filling_it_from_H₂,_for_each_H,_with_electrons_at_the_conduction_edge_eV": {"from charge 0 to 0": {"r²SCAN": -0.25, "HSE06": -0.21, "DD-PBE0": -0.25, "HISS": -0.31, "HSE06, relaxed": -0.21}, "from charge +2 to 0": {"r²SCAN": -0.41, "HSE06": -0.64, "DD-PBE0": -1.19, "HISS": -1.08, "HSE06, relaxed": -0.66}}, "repeats": [{"method": "Exact exchange with RPA correlation in our DFT code, on r²SCAN's orbitals, with a screening cutoff of 200 eV and at the same k-point and structures. The program warns of so coarse a mesh, but in one InGaZnO₄ cell a 2×2×2 one moved a level and two barriers by under 0.01 eV (about 1% of a barrier). The gap and the edge are G₀W₀'s, on r²SCAN, with a 2×2×2 mesh and a screening cutoff of 100 eV, and the images' correction is r²SCAN's.", "cell's_gap_eV": 3.54, "level_(+2/0)_from_the_conduction_edge_eV": -0.45}], "notes": ["At charge +1, in r²SCAN, the highest filled level lies over the conduction edge or within 0.6 eV of it, so in a larger cell the band may take its electrons."], "note_on_the_runs": "A run of rough relaxations has up to four, with the time of all and the steps of the longest.", "run_times": ["rough r²SCAN relaxations of a search, in our DFT code, 35 runs (162 to 163 atoms): 52 to 1,845 s each on 4 vCPUs (AMD EPYC, Intel Xeon).", "relaxations with a learned potential, and not DFT, 2 runs (163 atoms): 5 to 6 s each on one shared H100.", "r²SCAN relaxation and single point, in our DFT code, 4 runs (162 to 163 atoms): 169 to 530 s each on 8 vCPUs (AMD EPYC, Intel Xeon).", "single points in HSE06, DD-PBE0, HISS, with the search for lower states, in our DFT code, 4 runs (162 to 163 atoms): 41 to 166 s each on one H100.", "HSE06 relaxation and single point, in our DFT code, 4 runs (162 to 163 atoms): 23 to 65 s each on one H100.", "r²SCAN force constants by finite differences, in our DFT code, 3 runs (162 to 163 atoms): 166 to 849 s each on 8 vCPUs (AMD EPYC, Intel Xeon).", "the molecule O₂ in each method, in our DFT code (2 atoms): 79 s on one H200.", "the molecule H₂ in each method, in our DFT code (2 atoms): 50 s on one H200.", "single point with r²SCAN, then GW, in our DFT code (162 atoms): 39 s on one H100.", "single point with r²SCAN, then the RPA, in our DFT code, 2 runs (163 atoms): 79 s each on one H100.", "single points in r²SCAN, HSE06, DD-PBE0, HISS, with the search for lower states, in our DFT code (162 atoms): 133 s on one H100.", "single points in HSE06, with the search for lower states, in our DFT code (162 atoms): 36 s on one H100."]}